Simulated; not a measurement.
{"conductor": "Ta (bcc)", "boundary": "Σ11 (113)[1-10] symmetric tilt boundary", "disorientation_deg": 50.5, "series": ["The resistance of grain boundaries in Ta (bcc): symmetric tilt about [1-10]", "The resistance of grain boundaries in Ta (bcc): symmetric tilt about [11-2]", "The resistance of grain boundaries in Ta (bcc): the misorientation of the (113) twin, on other planes through [1-10]", "The resistance of the Σ11 (113)[1-10] symmetric tilt boundary in cubic conductors"], "method": "Landauer transmission at zero bias between two semi-infinite perfect crystals, from plane-wave PAW DFT in our DFT code, in r²SCAN, PBEsol, LAK (the meta-GGA of Lebeda, Aschebrock and Kümmel) and PBEsol+SOC (with spin–orbit coupling), all on one structure. The junction's potential comes from a slab of 98 atoms, with about 15 Å or more of each crystal, k-points that span 38 Å or more, a Gaussian smearing of 0.1 eV and no search for lower electronic states. Each crystal's potential comes from a bulk run of its own. The plane waves fade out smoothly around 330 eV in r²SCAN, 300 eV in PBEsol, 570 eV in LAK and 300 eV in PBEsol+SOC. The conductance per area, G, is averaged over the electrons' energies at 300 K, with the atoms at rest, and is summed over 234 inequivalent k-points in r²SCAN, which the program refined. With G₁ and G₂ the perfect crystals' ballistic conductances, the specific resistance is 1/G − (1/G₁ + 1/G₂)/2, a formula that takes the arriving electrons' directions to be randomised. 1 fΩ m² is 10⁻¹⁵ Ω m². In r²SCAN, PBEsol, LAK and PBEsol+SOC we left out the program's second self-consistent run, at 300 K and on refined k-points.", "structure_found_by": "The clean boundary is flat, ordered and at 0 K. 1,039 trials on interatomic potentials, ranked by the learned potential PET-MAD, proposed its forms. r²SCAN relaxed the best in a periodic bicrystal, whose boundaries are about 13 Å apart, and this is the lowest that ended soundly, or the simplest that ties with it. It was then set between two perfect crystals at r²SCAN's lattice, which were held at the offset of that bicrystal's grains, and r²SCAN relaxed the 19 Å between them again, in a slab with about 7 Å or more of each.", "tests": "On 15 ordered grain boundaries in 11 conductors, 25 Å of each crystal in the slab changed the resistance by at most 0.5%. Relaxing a region about 10 Å thicker around each of those boundaries changed its resistance by at most 2%. As a second code, SIESTA with TBtrans repeated 200 of our smaller ordered boundaries in PBEsol, on the same structures and by the same formula. Of those, 95 had a guest, and 183 were drawn at random. It gave no result on 2 more. Our DFT code's whole resistance differed from SIESTA's by a median 1.3%, and by at most 20%.", "lab_check": "This method missed its lab check. As a share of what measured polycrystals show for each boundary crossed, which is itself uncertain by up to twofold, the median resistance of clean coincidence boundaries was about 90% in Al, 20% in Cu and 20% in Ni. Against less certain measurements it was about 50% in Au and 80% in Mo. Aluminium's coherent twin resisted 9 times as much as in its one measurement, in each of two programs. Earlier studies by this method missed too, as real boundaries in bulk metals resisted more than the calculated ones.", "results": {"r²SCAN": {"specific_resistance_fOhm_m2": 0.754, "conductance_per_fOhm_m2": 0.7533, "perfect_crystal's_ballistic_conductance_per_fOhm_m2": 1.74, "percent_of_channels_reflected": 56.8, "program's_estimate_of_the_k_sum's_error_in_the_conductance_percent": 0.8}, "PBEsol": {"specific_resistance_fOhm_m2": 0.697, "conductance_per_fOhm_m2": 0.7965, "perfect_crystal's_ballistic_conductance_per_fOhm_m2": 1.79, "percent_of_channels_reflected": 55.5, "program's_estimate_of_the_k_sum's_error_in_the_conductance_percent": 0.8}, "LAK": {"specific_resistance_fOhm_m2": 0.843, "conductance_per_fOhm_m2": 0.6918, "perfect_crystal's_ballistic_conductance_per_fOhm_m2": 1.66, "percent_of_channels_reflected": 58.4, "program's_estimate_of_the_k_sum's_error_in_the_conductance_percent": 0.8}, "PBEsol+SOC": {"specific_resistance_fOhm_m2": 0.712, "conductance_per_fOhm_m2": 0.7855, "perfect_crystal's_ballistic_conductance_per_fOhm_m2": 1.78, "percent_of_channels_reflected": 55.9, "program's_estimate_of_the_k_sum's_error_in_the_conductance_percent": 0.9}}, "range_across_methods_as_percent_of_their_mean": 19.5, "resistivity_that_one_such_boundary_across_a_line_every_10_nm_would_add_uOhm_cm": {"r²SCAN": 7.54, "PBEsol": 6.97, "LAK": 8.43, "PBEsol+SOC": 7.12}, "copper_calculated_likewise": {"boundary": "Σ5 (210)[001] symmetric tilt boundary", "specific_resistance_fOhm_m2": {"r²SCAN": 0.142, "PBEsol": 0.14, "LAK": 0.146}, "this_boundary's_over_that": {"r²SCAN": 5.3, "PBEsol": 5.0, "LAK": 5.8}}, "the_boundary": {"about": "In r²SCAN, for the clean boundary in the periodic bicrystal. A bond joins atoms within 3.99 Å. An atom is disturbed if its neighbours lie, as a root mean square, over a tenth of the shortest bond from their places in either grain.", "lattice_constants_A": [3.305, 3.305, 3.305], "energy_J_m2": 1.361, "excess_volume_A3_per_A2": 0.24, "repeat's_area_A2": 36.2, "the_boundary's_plane_is": "no mirror or glide plane", "disturbed_atoms_per_nm2": 27.6, "net_bonds_missing_per_nm2": 8.3, "shortest_distances_A": {"bicrystal": {"Ta–Ta": 2.55}, "bulk": {"Ta–Ta": 2.86}}}, "its_electrons": {"method": "r²SCAN", "percent_reflected_at_0.15_eV_below_the_Fermi_level_at_it_and_0.15_eV_above": [58, 57, 56], "least_and_most_Bader_charge_e": {"between_the_crystals": {"Ta": [-0.4, 0.4]}, "in_the_lower_crystal": {"Ta": 0.0}}}, "structure": {"repeat_in_the_plane_A": [[4.6737, 0.0, 0.0], [-2.3369, 7.7505, 0.0]], "lower_crystal": {"fills_the_heights_below_A": 3.513, "vectors_A": [[-4.6737, 0.0, 0.0], [-2.3369, -7.7505, 0.0], [0.0, -2.8184, 0.4982]], "atoms_A": [["Ta", 1.168, 4.06, 6.752]]}, "atoms_between_A": [["Ta", 1.168, 5.464, 3.778], ["Ta", 1.168, 2.648, 4.252], ["Ta", -1.168, 7.583, 4.774], ["Ta", -1.168, 4.777, 5.271], ["Ta", 3.505, 1.946, 5.738], ["Ta", 1.168, 6.883, 6.29], ["Ta", 1.168, 4.077, 6.75], ["Ta", 1.168, 1.239, 7.228], ["Ta", -1.168, 6.187, 7.817], ["Ta", 3.505, 3.347, 8.223], ["Ta", 3.505, 0.476, 8.754], ["Ta", 1.168, 5.458, 9.306], ["Ta", 1.168, 2.636, 9.62], ["Ta", -1.168, 7.602, 10.452], ["Ta", -1.168, 4.744, 10.721], ["Ta", 3.505, 1.81, 10.998], ["Ta", 1.168, 6.897, 11.962], ["Ta", 1.168, 4.012, 12.084], ["Ta", 1.168, 0.875, 13.348], ["Ta", 3.505, 2.846, 13.328], ["Ta", -1.168, 5.759, 13.382], ["Ta", 1.168, 3.583, 14.718], ["Ta", 1.168, 6.426, 14.835], ["Ta", 3.505, 1.414, 15.543], ["Ta", -1.168, 4.354, 16.009], ["Ta", -1.168, 7.21, 16.246], ["Ta", 1.168, 2.231, 17.049], ["Ta", 1.168, 5.082, 17.428], ["Ta", 3.505, 0.127, 17.919], ["Ta", 3.505, 2.954, 18.497], ["Ta", -1.168, 5.793, 18.899], ["Ta", 1.168, 0.85, 19.448], ["Ta", 1.168, 3.688, 19.96], ["Ta", 1.168, 6.505, 20.408], ["Ta", 3.505, 1.573, 20.953], ["Ta", -1.168, 4.399, 21.432], ["Ta", -1.168, 7.201, 21.922], ["Ta", 1.168, 2.272, 22.453]], "upper_crystal": {"fills_the_heights_above_A": 22.685, "vectors_A": [[4.6737, 0.0, 0.0], [2.3369, 7.7505, 0.0], [0.0, 2.8184, 0.4982]], "atoms_A": [["Ta", 1.168, 3.69, 19.944]]}}, "run_times": ["r²SCAN relaxation between two leads, in our DFT code (66 atoms): 13 s on one H100.", "r²SCAN transmission in our DFT code (98 atoms): 69 s on one H100.", "PBEsol transmission in our DFT code (98 atoms): 65 s on one H100.", "LAK transmission in our DFT code (98 atoms): 91 s on one H100.", "PBEsol+SOC transmission in our DFT code (98 atoms): 354 s on one H100."]}